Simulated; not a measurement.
{"formula": "SrPt4Si12", "space_group": "Im-3", "property": "optical response and colour of a metal", "method": {"name": "r²SCAN", "program": "dft", "known_error": "In our tests on 21 metals, its reflectance near 633 nm missed the measured one by 4 percentage points in the median, but by 19 to 28 in copper, TiN and AuAl₂, and in an earlier test by 38 in VN."}, "notes": ["The spectrum is that of independent particles, without local fields or spin–orbit coupling. The free electrons' damping isn't calculated, but taken as 0.1 eV. The transitions between bands are smeared by 0.1 eV, and their lifetimes, which would smooth peaks and dips, are left out.", "A reflectance is a flat surface's at normal incidence, and the colour is that of its mirror reflection in daylight. They and ε are means over polarisations. The film is free-standing and has that mean ε, and the sunlight is AM1.5G. The sphere is far smaller than the wavelength, and a value for a range is a mean over photon energy. The dip is the lowest clear local minimum from 390 to 750 nm, and its place is only rough.", "The lowest plasmon is taken as the first energy at which ε₁ rises through zero with an ε₂ under 2, or under 5 if that zero is sharp. The strongest peak of energy loss can lie far higher. Over 8 eV ε₁ often grazes zero, so the plasmon can be many eV wide, and another zero could have counted. Its energy hasn't been tested against measurement."], "values": {"unscreened_plasma_energy_of_free_electrons_eV": 3.99, "lowest_plasmon_eV": 17.46, "interband_onset_eV": null, "reflectance_percent": {"450 nm": 43, "550 nm": 41, "633 nm": 50, "650 nm": 53}, "permittivity_at_633_nm": {"ε1": -3.2, "ε2": 10}, "dip_in_reflectance": {"wavelength_nm": 560, "reflectance_percent": 39}, "interband_ε2": {"0.5 eV": 134, "0.75 eV": 64, "1 eV": 48, "1.25 eV": 27, "1.5 eV": 14, "2 eV": 9.7, "3 eV": 13, "5 eV": 8.8}, "plasmonic_quality_−ε1/ε2_at_633_nm": 0.32, "colour_CIELAB": {"L*": 72, "a*": 2, "b*": -1, "C*": 3}, "sunlight_absorbed_by_an_opaque_piece_percent": 37, "daylight_through_a_10_nm_film_percent": 36, "absorption_of_a_small_sphere_in_water_um2_per_um3": {"400 to 700 nm": 18, "700 to 1350 nm": 5.1}, "mean_interband_ε2_from_800_to_2500_nm": 51}, "structure": {"cell": {"a": 8.393}, "sites": [["Sr", "2a", 0, 0, 0], ["Pt", "8c", 0.25, 0.25, 0.25], ["Si", "24g", 0, 0.1482, 0.3584]], "relaxed_in": "r²SCAN", "starting_structure": "a calculated one from the Alexandria database"}, "ground_state": {"method": "r²SCAN", "program": "dft", "energy_above_hull_meV_per_atom": 77, "magnetic_order": "none"}, "notes_on_the_results": {"notes": ["The mean ε₁ first rises through zero at 2.10 eV, but with an ε₂ of 9.6 that is too damped to count as a plasmon. The lowest zero that is sharp, or has little loss, is the plasmon at 17.46 eV.", "Up to 8 eV, the mean ε₂ of the transitions between bands has a local peak of 16 at 3.6 eV. It is already over 1 at 0.3 eV, the lowest energy that is looked at, so no onset is given. A clear window, in which it stays under 1 just above the plasmon, is looked for only where the plasmon lies under 5 eV.", "Between 0.5 and 5 eV, a small sphere of it in water absorbs with its most prominent peak at 2.03 eV, where its cross-section for each volume is 22 μm² per μm³ and ε is −1.6 + 9.7i. By 5 eV that cross-section has risen further, to 61. The sphere's plasmon needs ε₁ near −3.5 and a small ε₂."]}, "run_times": {"this_property": ["r²SCAN single point with independent-particle optics (17 atoms, 6×6×6 k-mesh, 180 bands, k·p interpolation between the k-points): 67 s on 4 vCPUs (AMD EPYC)."]}}